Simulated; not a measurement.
{"formula": "Rb3NaAu2Bi2", "space_group": "Pm", "property": "relaxed structure and formation energy", "method": {"name": "r²SCAN+rVV10", "program": "dft"}, "notes": ["A learned potential took the relaxation's first steps, and DFT finished it. No distortion of lower symmetry was looked for, except any that an order of spins or orbitals brings, so the crystal may be unstable against one.", "The values with spin–orbit coupling rest on a further run, with no atom moved. All the others leave it out. In our tests on four compounds of Pb, formation energies lay 0.12 eV per atom below measured enthalpies on average without the coupling, and 0.03 below with it.", "The hull is built from a list of measured and predicted phases of these elements, in the same method. Most of those were relaxed by a learned potential and then loosely by DFT, which in a few left the potential's cell as it was.", "In our tests the cohesive energies of 22 transition metals missed by 0.4 eV per atom on average, and a compound carries its elements' errors in proportion.", "Without spin–orbit coupling, which lowers free atoms of Tl, Pb, Bi and Po, the cohesive energy is too high.", "A label such as Rb1 counts that element's sites, in the structure's order.", "The formation energy is relative to bcc Rb, bcc Na, fcc Au and rhombohedral Bi.", "Our list of phases has no other structure of this formula, so none was compared.", "Its two gaps alone don't show whether spin–orbit coupling has inverted the bands.", "Without spin–orbit coupling, the gap in r²SCAN+rVV10 of a compound of Pb, Bi or Po can be far wider than the real one, as it is in PbTe and Bi₂Te₃.", "With spin–orbit coupling a gap in r²SCAN+rVV10 is usually too narrow, unless the bands are inverted, so it needn't be nearer the real one than the gap without."], "values": {"formation_energy_eV_per_atom": -0.443, "energy_above_hull_meV_per_atom": 24, "cohesive_energy_eV_per_atom": 2.49, "band_gap_eV": 0.88, "gap_is_direct": false, "least_direct_gap_eV": 0.94, "density_g_per_cm3": 6.43, "volume_Å3_per_atom": 35.22, "magnetic_order": "none", "formation_energy_with_spin_orbit_eV_per_atom": -0.422, "band_gap_with_spin_orbit_eV": 0.63, "least_direct_gap_with_spin_orbit_eV": 0.88, "dimensions_of_bonding": 3, "is_polar": true, "nearest_neighbours_Å": {"Au–Bi": 2.73, "Na–Au": 3.34, "Rb–Au": 3.55, "Rb–Bi": 3.58}, "neighbours": {"Rb1": "4 Au (2 at 3.55 and 2 at 4.01 Å), 4 Rb (1 at 3.67, 2 at 3.87 and 1 at 3.90 Å), 4 Bi (1 at 3.74, 1 at 3.77 and 2 at 4.05 Å) and 2 Na at 4.40 Å", "Rb2": "4 Bi (1 at 3.58, 1 at 3.59 and 2 at 3.64 Å), 2 Au at 3.63 Å, 4 Rb (1 at 3.67, 1 at 3.90 and 2 at 4.44 Å) and 2 Na at 4.02 Å [2 more Au at 4.42 Å]", "Rb3": "4 Au (2 at 3.56 and 2 at 3.71 Å), 3 Na (1 at 3.65, 1 at 3.96 and 1 at 4.62 Å), 4 Bi (1 at 3.77, 1 at 3.79 and 2 at 4.01 Å) and 4 Rb (2 at 3.87 and 2 at 4.44 Å)", "Na": "2 Au at 3.34 Å, 4 Bi (1 at 3.54, 1 at 3.59 and 2 at 3.66 Å) and 7 Rb at 3.65 to 4.62 Å", "Au": "2 Bi at 2.73 and 2.76 Å (171° apart), 2 Au at 3.19 and 3.49 Å, 1 Na at 3.34 Å and 5 Rb at 3.55 to 4.01 Å", "Bi1 and Bi2": "2 Au at 2.73 to 2.76 Å (71 to 79° apart), 6 Rb at 3.58 to 4.05 Å and 2 Na at 3.54 to 3.66 Å [more Rb from 4.85 Å]"}, "lowest_mixture_of_other_formulas": [{"formula": "Rb2AuBi", "space_group": "Cmcm", "share_of_atoms": 0.75, "formation_energy_eV_per_atom": -0.485, "structure_is_by_analogy": true}, {"formula": "Na2AuBi", "space_group": "Cmcm", "share_of_atoms": 0.25, "formation_energy_eV_per_atom": -0.414, "structure_is_from": "the Materials Project"}], "energy_above_that_mixture_meV_per_atom": 24}, "structure": {"cell": {"a": 6.323, "b": 6.681, "c": 7.028, "beta": 108.37}, "sites": [["Rb", "1a", 0, 0, 0], ["Rb", "1a", 0.3696, 0, 0.6883], ["Rb", "1b", 0.0425, 0.5, 0.2869], ["Na", "1b", 0.6837, 0.5, 0.6044], ["Au", "2c", 0.5142, 0.2611, 0.1653], ["Bi", "1a", 0.7803, 0, 0.435], ["Bi", "1b", 0.2753, 0.5, 0.8515]], "relaxed_in": "r²SCAN+rVV10", "before_relaxation": {"source": "a calculated one from the Open Quantum Materials Database", "space_group": "Pm", "cell": {"a": 6.58, "b": 6.864, "c": 6.975, "beta": 107.97}, "sites": [["Rb", "1a", 0, 0, 0], ["Rb", "1a", 0.3602, 0, 0.6758], ["Rb", "1b", 0.0176, 0.5, 0.2946], ["Na", "1b", 0.6541, 0.5, 0.615], ["Au", "2c", 0.5054, 0.2587, 0.1707], ["Bi", "1a", 0.7756, 0, 0.4352], ["Bi", "1b", 0.2636, 0.5, 0.8632]]}}, "notes_on_the_results": {"notes": ["No moments survive from a start with parallel spins.", "The band gap is indirect, from the zone-boundary point k = (0.5, 0, −0.5) to Γ. The least direct gap lies at Γ. Here k is in the reciprocal axes of the conventional cell."], "on_the_method": {"known_error": "On compounds with a large volume per atom in our tests, it missed measured formation enthalpies by 0.06 eV per atom and volumes by 1.7% on average. Its competing phases and elements may have used any of our builds. Put on one zero, their energies agreed within 0.13 meV per atom in nine of ten, but about one magnetic run in fifty ended in another state."}}, "run_times": {"relaxation_and_ground_state": ["The learned potential PET-MAD, first guess at the structure, which DFT may not use (8 atoms): 12 s on 4 vCPUs (AMD EPYC).", "r²SCAN+rVV10 single point, 2 runs (8 atoms): 15 s (40 k-points) and 24 s (36 k-points, spin-polarised) on 4 vCPUs (Intel Xeon).", "r²SCAN+rVV10 single point (8 atoms, 192 k-points): 10 s on 16 vCPUs (Intel Xeon).", "r²SCAN+rVV10 relaxation, 2 runs (8 atoms): 9 s (72 k-points, 8 steps) and 11 s (150 k-points, 2 steps) on 16 vCPUs.", "r²SCAN+rVV10 single point with band energies, 2 runs (8 atoms, 80 k-points): 10 s (bands at 163 k-points) and 14 s (bands at 45 k-points) on 16 vCPUs.", "r²SCAN+rVV10 single point with band energies (8 atoms, 80 k-points, bands at 15 k-points): 25 s on 4 vCPUs (Intel Xeon).", "r²SCAN+rVV10+SOC single point with band energies, 2 runs (8 atoms, 40 k-points): 19 s (bands at 13 k-points) and 21 s (with a search for the band edges over many further k-points) on 16 vCPUs (Intel Xeon).", "Together these used 30 vCPU-minutes."]}}